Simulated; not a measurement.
{"formula": "Mn2O3F", "space_group": "Amm2", "property": "electric field gradients and quadrupole couplings", "method": {"name": "r²SCAN+U (U = 1.7 eV on Mn)", "program": "dft", "known_error": "In our tests on 74 crystals, none a known magnet or with a U, 83 quadrupole couplings lay typically 10% from the measured ones, but small ones can be far off, and in four salts with nearly degenerate d orbitals Fe's Mössbauer splittings were mostly 1.6 to 3 times too large."}, "notes": ["The gradients are for atoms at rest. Vzz is the tensor's principal value of largest size. A coupling is the size of eQVzz/h, for the isotope's tabulated quadrupole moment Q (Stone, IAEA, INDC(NDS)-0833, 2021). A site's number counts its element's sites in the structure's order.", "The gradients are those of the magnetic state, whose order, uneven filling of the orbitals or slight distortion can give a site a gradient or an asymmetry that the structure's symmetry forbids. Where it makes a site's atoms differ, the largest is given. An NQR line leaves out the hyperfine field of that order, which would split it.", "The remaining notes are on the crystal's structure and ground state.", "In our tests on oxides, the gap in r²SCAN with a U missed measured ones by 0.5 eV on average, and was about as often too wide as too narrow.", "r²SCAN+U can choose the wrong magnetic order, or give one to a crystal that really has none."], "caution": "The crystal's structure or ground state is in some doubt; see the notes after the results.", "values": {"sites": {"Mn1": {"Vzz_1e21_V_per_m2": -2.26, "asymmetry": 0.19, "Vzz_axis": "along a", "isotope": "55Mn", "quadrupole_coupling_size_MHz": 18.1, "highest_NQR_line_MHz": 5.38}, "Mn2": {"Vzz_1e21_V_per_m2": -6.85, "asymmetry": 0.13, "Vzz_axis": "along b (towards a neighbouring O)", "isotope": "55Mn", "quadrupole_coupling_size_MHz": 54.6, "highest_NQR_line_MHz": 16.3}, "O1": {"Vzz_1e21_V_per_m2": -13.9, "asymmetry": 0.14, "isotope": "17O", "quadrupole_coupling_size_MHz": 8.57, "highest_NQR_line_MHz": 2.56}, "O2": {"Vzz_1e21_V_per_m2": -8.35, "asymmetry": 0.61, "isotope": "17O", "quadrupole_coupling_size_MHz": 5.17, "highest_NQR_line_MHz": 1.46}, "F": {"Vzz_1e21_V_per_m2": -11.2, "asymmetry": 0.17}}}, "structure": {"cell": {"a": 2.887, "b": 6.184, "c": 6.99}, "sites": [["Mn", "2a", 0, 0, 0], ["Mn", "2b", 0.5, 0, 0.4695], ["O", "2a", 0, 0, 0.3043], ["O", "4e", 0.5, 0.1989, 0.9854], ["F", "2a", 0, 0, 0.6619]], "relaxed_in": "r²SCAN+U (U = 1.7 eV on Mn)", "starting_structure": "a calculated one from the Materials Project"}, "ground_state": {"method": "r²SCAN+U", "program": "dft", "energy_above_hull_meV_per_atom": 34, "magnetic_order": "antiferromagnetic"}, "notes_on_the_results": {"notes": ["By Löwdin's projections, Mn1's d orbitals hold 4.99 electrons, and dxy + dx²−y² − (dxz + dyz)/2 − dz² is +0.17, with z along the axis of Vzz; Mn2's d orbitals hold 4.94 electrons, and dxy + dx²−y² − (dxz + dyz)/2 − dz² is −0.08, with z along the axis of Vzz. These counts move charge from anions to cations, so they compare only between sites with like neighbours, and to about 0.03 electron. A positive imbalance makes Vzz more positive, but uneven p orbitals, which aren't counted, often outweigh it.", "The remaining notes are on the crystal's structure and ground state.", "The electrons with a U may settle in several states, and this is the lowest that a search found in this cell."]}, "run_times": {"this_property": ["r²SCAN+U single point with electric field gradients (12 atoms, 320 k-points, spin-polarised): 50 s on 4 vCPUs (AMD EPYC).", "r²SCAN+U single point (12 atoms, 320 k-points, spin-polarised): 56 s on 4 vCPUs (AMD EPYC).", "Together these used 7.1 vCPU-minutes."]}}